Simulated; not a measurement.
{"formula": "KHgMnCl5", "space_group": "C2/c", "property": "electric field gradients and quadrupole couplings", "method": {"name": "r²SCAN+U+rVV10 (U = 1.7 eV on Mn)", "program": "dft", "known_error": "These runs use the DFT code's usual PAW data, as the ground state did."}, "notes": ["The gradients are for atoms at rest. Vzz is the tensor's principal value of largest size. A coupling is the size of eQVzz/h, for the isotope's tabulated quadrupole moment Q (Stone, IAEA, INDC(NDS)-0833, 2021). A site's number counts its element's sites in the structure's order.", "Spin–orbit coupling is left out, which can move the gradients at and beside Hg. In our tests it moved some heavy elements' by next to nothing, and Bi's in Bi₂Se₃ by over half.", "We haven't compared a gradient at Hg with measurement, so the known error doesn't cover it.", "The gradients are those of the magnetic state, whose order, uneven filling of the orbitals or slight distortion can give a site a gradient or an asymmetry that the structure's symmetry forbids. Where it makes a site's atoms differ, the largest is given. An NQR line leaves out the hyperfine field of that order, which would split it.", "The remaining notes are on the crystal's structure and ground state.", "In our tests on five chlorides and bromides, the gap in r²SCAN with a U was up to 1.5 eV too narrow.", "r²SCAN+U+rVV10 can choose the wrong magnetic order, or give one to a crystal that really has none."], "values": {"sites": {"K": {"Vzz_1e21_V_per_m2": 1.57, "asymmetry": 0.55, "isotope": "39K", "quadrupole_coupling_size_MHz": 2.28, "highest_NQR_line_MHz": 1.2}, "Hg": {"Vzz_1e21_V_per_m2": -20.5, "asymmetry": 0.25, "Vzz_axis": "towards a neighbouring Cl", "isotope": "201Hg", "quadrupole_coupling_size_MHz": 192, "highest_NQR_line_MHz": 97.0}, "Mn": {"Vzz_1e21_V_per_m2": 1.59, "asymmetry": 0.68, "isotope": "55Mn", "quadrupole_coupling_size_MHz": 12.7, "highest_NQR_line_MHz": 3.55}, "Cl1": {"Vzz_1e21_V_per_m2": 16.8, "asymmetry": 0.73, "isotope": "35Cl", "quadrupole_coupling_size_MHz": 33.1, "highest_NQR_line_MHz": 18.0}, "Cl2": {"Vzz_1e21_V_per_m2": 7.72, "asymmetry": 0.66, "isotope": "35Cl", "quadrupole_coupling_size_MHz": 15.2, "highest_NQR_line_MHz": 8.15}, "Cl3": {"Vzz_1e21_V_per_m2": 7.65, "asymmetry": 0.51, "isotope": "35Cl", "quadrupole_coupling_size_MHz": 15.1, "highest_NQR_line_MHz": 7.87}}}, "structure": {"cell": {"a": 8.718, "b": 11.974, "c": 9.06, "beta": 111.17}, "sites": [["K", "4e", 0, 0.3537, 0.25], ["Hg", "4a", 0, 0, 0], ["Mn", "4e", 0, 0.6825, 0.25], ["Cl", "4e", 0, 0.0899, 0.25], ["Cl", "8f", 0.1303, 0.2053, 0.6169], ["Cl", "8f", 0.1769, 0.4327, 0.9544]], "relaxed_in": "r²SCAN+U+rVV10 (U = 1.7 eV on Mn)", "starting_structure": "a calculated one from the Alexandria database"}, "ground_state": {"method": "r²SCAN+U+rVV10", "program": "dft", "energy_above_hull_meV_per_atom": 59, "magnetic_order": "antiferromagnetic"}, "run_times": {"this_property": ["r²SCAN+U+rVV10 single point with electric field gradients (32 atoms, 48 k-points, spin-polarised): 70 s on 16 vCPUs (Intel Xeon)."]}}